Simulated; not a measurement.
{"material": "amorphous In₇₁Zn₂₉ oxide", "nominal_atomic_percent": {"In": 30.15, "O": 57.54, "Zn": 12.31}, "how_its_cells_were_made": "The learned potential PET-MAD-S 1.6 cooled 6 melts of about 99 atoms (starting temperature 3100 to 3400 K) at 68 to 210 K/ps, with its pressure corrected to DFT's, to 45% of their starting temperature, and then to 300 K in a few ps. VASP, in r²SCAN+rVV10 without spin, then relaxed each glass's atoms and volume at 0 K. Springs kept the hot anions from pairing. So fast a quench leaves more disorder than a real glass has, and the composition may really crystallise or unmix.", "cell": "Number 6 of 6. One cell's values scatter about the glass's.", "atoms_in_the_cell": {"In": 30, "O": 57, "Zn": 12}, "structure": {"method": "A learned potential's quench, last relaxed in r²SCAN+rVV10 by our DFT code.", "cubic_cell_side_angstrom": 10.95, "positions_angstrom": {"In": [[10.3, 1.24, 6.76], [4.78, 2.57, 9.08], [5.45, 7.71, 5.58], [2.62, 8.63, 10.32], [0.93, 5.84, 5.33], [5.76, 10.26, 3.16], [2.79, 6.86, 7.66], [8.03, 10.28, 5.92], [4.28, 2.5, 2.84], [2.07, 2.31, 5.21], [5.73, 5.96, 8.62], [8.54, 6.07, 9.88], [6.45, 5.64, 2.31], [3.7, 5.59, 0.13], [5.06, 1.37, 5.9], [5.14, 9.99, 8.16], [2.09, 10.93, 2.24], [8.76, 7.94, 4.08], [10.42, 9.39, 0.94], [10.76, 2.3, 3.2], [10.09, 1.5, 0.2], [8.6, 9.07, 9.16], [0.04, 8.77, 7.24], [2.71, 9.56, 5.5], [2.02, 0.86, 8.6], [7.25, 0.22, 0.07], [0.52, 3.9, 8.44], [0.56, 6.36, 10.67], [7.79, 3.26, 6.96], [1.84, 3.0, 0.4]], "O": [[9.01, 3.4, 3.23], [9.9, 9.24, 5.38], [10.34, 8.5, 2.76], [3.22, 4.15, 1.63], [1.61, 5.18, 7.17], [4.73, 5.99, 6.79], [6.03, 3.57, 2.32], [7.81, 4.97, 0.61], [2.23, 6.41, 3.7], [9.49, 7.55, 8.09], [2.23, 7.22, 0.87], [2.09, 2.02, 2.67], [5.19, 4.42, 9.98], [0.25, 1.06, 4.84], [0.55, 1.98, 9.73], [5.91, 1.32, 3.91], [7.44, 7.88, 5.96], [9.75, 7.74, 10.76], [4.37, 9.67, 10.16], [6.93, 10.27, 9.14], [1.29, 7.74, 9.01], [0.19, 5.76, 1.79], [8.2, 1.9, 0.81], [9.72, 3.07, 7.59], [4.07, 0.87, 7.95], [6.42, 9.69, 1.23], [7.63, 9.73, 3.88], [5.78, 2.85, 7.28], [5.99, 10.45, 6.3], [1.46, 10.32, 7.3], [8.26, 6.25, 3.03], [3.13, 1.75, 10.27], [4.16, 0.39, 2.05], [6.92, 7.44, 9.68], [1.55, 7.78, 6.1], [1.98, 4.69, 10.07], [7.13, 4.11, 5.17], [1.36, 2.29, 7.19], [4.44, 8.83, 4.07], [3.27, 0.57, 5.1], [9.81, 6.19, 5.35], [10.89, 3.14, 1.25], [9.49, 10.42, 7.67], [8.34, 1.45, 5.81], [4.03, 8.62, 6.99], [5.01, 6.85, 1.32], [1.72, 9.45, 3.61], [10.25, 4.98, 9.78], [5.32, 6.15, 4.06], [10.73, 0.37, 2.1], [1.46, 10.07, 0.37], [0.92, 3.92, 4.32], [3.98, 6.95, 9.45], [5.8, 1.7, 10.65], [9.28, 10.53, 10.61], [4.01, 3.17, 4.88], [7.63, 5.22, 8.03]], "Zn": [[8.52, 6.51, 6.82], [9.5, 4.73, 1.65], [10.83, 10.17, 3.97], [5.2, 4.65, 5.37], [1.06, 7.53, 2.62], [1.69, 4.79, 2.68], [3.92, 7.17, 3.06], [4.34, 0.42, 0.15], [6.82, 3.26, 0.51], [8.75, 4.91, 4.41], [7.34, 2.58, 3.76], [5.76, 8.28, 0.11]]}}, "density": {"method": "The volume that VASP's r²SCAN+rVV10 gave after the learned potential's quench.", "known_error": "It was 4% from the measured density (root mean square) in 45 oxide glasses and dense films.", "g_per_cm3": 6.5}, "thermal_conductivity": {"method": "Calculated by the harmonic theory of Allen and Feldman, in r²SCAN+rVV10 without spin, by our plane-wave PAW DFT code. That relaxed the cell's atoms again at its volume, to 0.003 eV/Å, and found its force constants by perturbation theory, at 500 eV and Γ. They were interpolated to 4×4×4 wavevectors, with the long-ranged forces of the Born charges. A mode's diffusivity sums its couplings to the others by the heat flux, and we gave that sum's delta function a Gaussian's standard deviation of 0.98 meV, which is four spacings of the lower half of the modes. The modes have Bose–Einstein statistics, and the structure is frozen at every temperature. Anharmonicity, the long free paths of sound waves, any electrons' heat and a film's interfaces are left out.", "known_error": "It usually reads low, and it failed its check on films. For about 55 bulk oxide glasses at room temperature, it gave a median 0.8 of the measured value, and 0.65 to 1.1 for eight in ten. About a quarter of those were measured as diffusivities, which we multiplied by our own heat capacities. For 19 oxide and nitride films the median was 0.8 too, but that range was 0.5 to 1.6, and it predicted the changes between one laboratory's films no better than assuming none. In–Zn and In–Ga–Zn oxides read 0.45 to 0.75, and no oxide of Hf or Zr could be checked. Other temperatures are nearly unchecked, and the cold values can be much lower still, as Si₃N₄'s was at 100 K.", "at_300_k_w_per_m_k": 0.778, "along_x_y_and_z_at_300_k_w_per_m_k": [0.833, 0.77, 0.732], "by_temperature_w_per_m_k": {"100 K": 0.453, "150 K": 0.585, "200 K": 0.676, "250 K": 0.737, "300 K": 0.778, "400 K": 0.828, "500 K": 0.854, "600 K": 0.869}}, "dielectric_response": {"method": "Perturbation theory in r²SCAN+rVV10 by our DFT code, on a shifted 2×2×2 mesh, with the ions' part from the harmonic modes at Γ. One soft mode can dominate that part in a cell.", "known_error": "These weren't themselves checked against measurements. In 356 oxide cells both constants were a median 2% above those of a method in VASP, whose static constant erred by about 25% against measured oxides. That one was 1.6 to 1.8 times too high for five of nine films with much La or Zr, and only 0.4 to 0.6 of the four highest measured constants, those of Nb₂O₅, SrTa₂O₆, LaLuO₃ and a bismuth borate.", "electronic_dielectric_constant": 4.48, "static_dielectric_constant": 14.8, "mean_born_charges_e": {"In": 3.2, "O": -2.14, "Zn": 2.15}}, "notes_on_the_results": {"remarks": ["2 of the 6 melts showed Bragg peaks at first, and ended amorphous only when cooled again, faster."]}, "run_times": ["r²SCAN+rVV10 relaxation, perturbation theory with a field and Allen–Feldman sums in our DFT code (99 atoms): 935 s on 16 vCPUs (AMD EPYC)."]}